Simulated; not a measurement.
{"formula": "Pd5AgGe2", "space_group": "Immm", "property": "relaxed structure and formation energy", "method": {"name": "r²SCAN", "program": "dft", "known_error": "On alloys and other crystals with few anions or none in our tests, it missed measured formation enthalpies by 0.05 eV per atom and volumes by 1.5% on average. Its competing phases and elements may have used any of our builds. Put on one zero, their energies agreed within 0.13 meV per atom in nine of ten, but about one magnetic run in fifty ended in another state."}, "notes": ["A learned potential took the relaxation's first steps, and DFT finished it. No distortion of lower symmetry was looked for, except any that an order of spins or orbitals brings, so the crystal may be unstable against one.", "The hull is built from a list of measured and predicted phases of these elements, in the same method. Most of those were relaxed by a learned potential and then loosely by DFT, which in a few left the potential's cell as it was.", "In our tests the cohesive energies of 22 transition metals missed by 0.4 eV per atom on average, and a compound carries its elements' errors in proportion.", "The states at the Fermi level are averaged over about 0.1 eV.", "A label such as Pd1 counts that element's sites, in the structure's order.", "The formation energy is relative to fcc Pd (ferromagnetic in r²SCAN, unlike the real metal; the moments lower that metal by about 10 meV per Pd atom), fcc Ag and diamond Ge.", "Our list of phases has no other structure of this formula, so none was compared."], "values": {"formation_energy_eV_per_atom": -0.329, "energy_above_hull_meV_per_atom": 92, "cohesive_energy_eV_per_atom": 4.22, "band_gap_eV": 0.0, "states_at_fermi_level_per_eV_per_atom": 0.34, "unenhanced_sommerfeld_coefficient_mJ_per_K2_per_mol_of_atoms": 0.8, "density_g_per_cm3": 10.38, "volume_Å3_per_atom": 15.71, "magnetic_order": "none", "dimensions_of_bonding": 3, "is_polar": false, "nearest_neighbours_Å": {"Pd–Ge": 2.45, "Pd–Ag": 2.86}, "neighbours": {"Pd1": "2 Ge at 2.48 Å (180° apart) and 10 Pd (8 at 2.82 and 2 at 3.05 Å) [cuboctahedron]", "Pd2": "3 Ge (1 at 2.45 and 2 at 2.58 Å), 7 Pd at 2.82 to 3.05 Å and 2 Ag at 2.86 Å [distorted anticuboctahedron]", "Ag": "8 Pd at 2.86 Å and 2 Ag at 3.05 Å", "Ge": "7 Pd (2 at 2.45, 1 at 2.48 and 4 at 2.58 Å)"}, "shortest_distances_of_other_pairs_Å": {"Ge–Ge": 3.05, "Ag–Ge": 3.41}, "lowest_mixture_of_other_formulas": [{"formula": "Pd21Ge8", "space_group": "I4_1/a", "share_of_atoms": 0.483, "formation_energy_eV_per_atom": -0.468, "structure_is_from": "the Materials Project"}, {"formula": "Pd2Ge", "space_group": "P-62m", "share_of_atoms": 0.35, "formation_energy_eV_per_atom": -0.522, "structure_is_from": "the Materials Project"}, {"formula": "PdAg3", "space_group": "P4/mmm", "share_of_atoms": 0.167, "formation_energy_eV_per_atom": -0.075, "structure_is_by_analogy": true}], "energy_above_that_mixture_meV_per_atom": 92}, "structure": {"cell": {"a": 3.049, "b": 7.462, "c": 11.046}, "sites": [["Pd", "2a", 0, 0, 0], ["Pd", "8l", 0, 0.254, 0.3639], ["Ag", "2d", 0.5, 0, 0.5], ["Ge", "4i", 0, 0, 0.2241]], "relaxed_in": "r²SCAN", "before_relaxation": {"source": "a calculated one from the Alexandria database", "space_group": "Immm", "cell": {"a": 3.022, "b": 7.641, "c": 11.123}, "sites": [["Pd", "2a", 0, 0, 0], ["Pd", "8l", 0, 0.254, 0.3644], ["Ag", "2d", 0.5, 0, 0.5], ["Ge", "4i", 0, 0, 0.226]]}}, "notes_on_the_results": {"notes": ["No lower state came from starting with parallel spins."]}, "run_times": {"relaxation_and_ground_state": ["The learned potential PET-MAD, first guess at the structure, which DFT may not use (8 atoms): 10 s on 4 vCPUs (AMD EPYC).", "r²SCAN single point, 5 runs (8 atoms): from 6 s (288 k-points, light settings) to 14 s (864 k-points) on 4 vCPUs (AMD EPYC), summing to 45 s.", "r²SCAN relaxation, 2 runs (8 atoms): 10 s (320 k-points, 6 steps) and 13 s (864 k-points, 5 steps) on 16 vCPUs (AMD EPYC).", "r²SCAN single point with band energies (8 atoms, 432 k-points, bands at 298 k-points): 17 s on 16 vCPUs (AMD EPYC).", "Together these used 14 vCPU-minutes."]}}